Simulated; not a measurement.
{"formula": "Ag5SbS4", "space_group": "Cmc2_1", "property": "point defect", "of": {"defect": "N on S's site", "site": ["S", "8b", 0.2318, 0.2659, 0.3974]}, "method": {"name": "r²SCAN supercell at one k-point, searched from several starting structures in PBEsol, corrected for its size, and set against HSE06's band edges", "program": "VASP 6.6.1, with our DFT code for the band edges and the permittivity, and pydefect 0.10.1 for the correction", "known_error": "Twenty-four acceptors' levels were 0.26 eV from measured ones on average, and mostly too deep; formation energies were 0.5 eV off for Schottky and Frenkel pairs, nearly all in halides, and a like calculation of neutral oxygen vacancies was 0.8 eV off."}, "notes": ["The band edges are HSE06's, by our DFT code, 1.6 eV apart. Aligned by the mean electrostatic potential, HSE06's valence-band top lies 0.45 eV below r²SCAN's, and its conduction-band bottom 0.11 eV above r²SCAN's, whose gap is 1.00 eV with the supercell's settings. These values leave out spin–orbit coupling, which narrows the ground state's gap by 0.03 eV. Unless it is said below, a deep level stays put while those edges move, so its depth changes by that edge's shift.", "Only the nearest neighbours are listed, so longer bonds may be left out.", "The remaining notes are on the crystal's structure and ground state.", "r²SCAN puts Cu's and Ag's filled d levels too high, so such a compound's gap is typically 0.6 to 1.1 eV too narrow, and can close."], "caution": "Some of these results are doubtful; see the notes after them.", "values": {"stable_charges": null, "transition_levels": null, "formation_energy_with_fermi_level_at_valence_band_top_eV": null, "formation_energy_with_fermi_level_in_mid_gap_eV": null}, "structure": {"cell": {"a": 7.79, "b": 12.387, "c": 8.811}, "sites": [["Ag", "4a", 0, 0.1426, 0], ["Ag", "8b", 0.1927, 0.0592, 0.3485], ["Ag", "8b", 0.1845, 0.3776, 0.161], ["Sb", "4a", 0, 0.3267, 0.5645], ["S", "4a", 0, 0.0254, 0.6522], ["S", "4a", 0, 0.4843, 0.9713], ["S", "8b", 0.2318, 0.2659, 0.3974]], "relaxed_in": "r²SCAN", "starting_structure": "a measured one from the Crystallography Open Database"}, "ground_state": {"method": "r²SCAN", "program": "our DFT code", "energy_above_hull_meV_per_atom": 8, "magnetic_order": "none"}, "notes_on_the_results": {"notes": ["Charges from +3 to −1 were calculated, in a supercell of 60 atoms whose images lie 11.5 Å apart. There, at one mean-value k-point, away from Γ, VASP relaxed 18 defect structures with PBEsol, and then, with r²SCAN, the best at each charge that the defect held. A relaxation stops, often at its first step in the second functional, once it is predicted to gain under 4 meV more in the first or 8 meV in the second, and that gain is counted. One that runs out of steps may have up to 50 meV left. The size correction (after Kumagai and Oba) uses a static permittivity taken as 15.2 to 19.0 by axis. In our DFT code's perturbation theory with r²SCAN a polar vibration is too near zero in frequency to fix the permittivity, and that vibration is taken as real and very soft. Of two sites it is on the one that is lowest at a charge of −1, by 0.32 eV in PBEsol. Its other charges were started only there, and on another site its levels may differ.", "The defect's levels aren't settled, since at a charge of +3 and 0 the whole cell rearranged. Started from the same rearrangement, the perfect supercell gains nothing that matters in PBEsol, so the rearrangement is the defect's own, and reaches too far for this cell.", "The study goes on without counting those runs of the defect, so none of the numbers below is settled. That leaves no calculated state at a charge of +3 and 0, though one there may be stable. It may lie far lower, so any formation energy below may be far too high, and any charge beyond those that were calculated is a guess. As the Fermi level rises through the gap, the defect's charge goes from +2 to −1. (+2/−1) isn't settled: at a charge of 0, a state that holds its hole may be missing. Whatever that state's energy, the charges +1 and −1 cross 0.06 eV above the valence-band top and 1.50 eV below the conduction-band bottom, so the acceptor level is at least that deep. The charge of +2 may not be stable at all, since the state at a charge of 0 may lie lower.", "At a charge of −1, it has 1 Sb at 2.01 Å and 4 Ag at 2.12 to 2.64 Å, where S had 1 Sb at 2.45 Å and 4 Ag at 2.53 to 3.00 Å, and lies 0.3 Å off the site, and one Ag atom has moved 1.1 Å off its site. At a charge of +2, with one unpaired electron and 54% of the atoms' spin on one N, one S and one Ag, it has 1 S at 1.72 Å, 1 Sb at 2.14 Å and 2 Ag at 2.31 Å, where S had 1 Sb at 2.45 Å and 4 Ag at 2.53 to 3.00 Å (of which 2 Ag are now 4.19 to 4.49 Å away), and lies 1.6 Å off the site, and one Ag atom has moved 0.9 Å away from the defect's site.", "Formation energy, not settled: 3.17 eV with the Fermi level in mid-gap (3.54 eV at the valence-band top and 2.39 eV at the conduction-band bottom), under the conditions of growth that favour the defect most, with chemical potentials, counted from the elements at 0 K, of −1.03 eV for N and −0.37 eV for S, in equilibrium with elemental Ag, N₂ gas at 1000 K and 1 bar and solid Ag₂S from the Materials Project. These energies put the crystal 8 meV per atom above its competing phases of other formulas, which is within the functional's error, so it is taken as level with them, which narrows the chemical potentials' range or fixes them.", "At a charge of +3 and 0 at least one starting structure didn't settle, or rearranged the whole cell, and is left out. It didn't settle on every site, so a lower one may have been missed.", "These further numbers aren't settled. States at a charge of +3 and 0 aren't counted, since the whole cell rearranged. If they are counted, then by r²SCAN's own states, at +3, +2, +1, 0 and −1, (0/−1) lies 0.71 eV inside the valence band, (+2/−1) lies 0.13 eV above the valence-band top, the uncounted state at a charge of +3 misses being stable by 0.80 eV and the uncounted state at a charge of 0 misses being stable by 0.84 eV. A carrier in a wide orbital is counted from its band edge there, and moves with it from r²SCAN to HSE06. The energy of so spread a hole depends on the cell. At its one k-point, the perfect crystal's highest filled level lies 0.05 eV below the valence-band top."]}, "run_times": {"this_property": ["Our DFT code, r²SCAN single point (20 atoms, 36 k-points): 21 s on 4 vCPUs (AMD EPYC).", "Our DFT code, HSE06 single point with band energies (20 atoms, 45 k-points, bands at 1 k-point): 5.5 min on 16 vCPUs (AMD EPYC).", "Our DFT code, r²SCAN single point with band energies (20 atoms, 48 k-points, bands at 4 k-points): 32 s on 4 vCPUs (AMD EPYC).", "Our DFT code, r²SCAN DFPT Γ-point phonons, permittivity and Born charges with their ground state (20 atoms, 60 k-points, further k-points of its own for the field's response): 5.0 min on 16 vCPUs (AMD EPYC).", "Our DFT code, r²SCAN DFPT Γ-point phonons with their ground state (20 atoms, 240 k-points): 7.7 min on 16 vCPUs (AMD EPYC).", "pydefect, finite-size charge corrections, 18 runs: 2 s each on 4 vCPUs, summing to 36 s.", "Its runs, timed or not, include those on the perfect crystal, and any on an element, but not those behind its hull of competing phases."]}}